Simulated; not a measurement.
{"material": "amorphous SiO₂/largely crystalline HfO₂ with an oxide layer of 50% Nb and 50% Tm, at 10.9×10¹⁴ cations/cm²", "family": "thinner and thicker dipole layers between amorphous silica and largely crystalline hafnia", "design": {"dopant": "Nb", "codopant": "Tm", "share": 50, "cations": 12}, "added_cations_1e14_per_cm2": {"Nb": 5.44, "Tm": 5.44}, "method": "Learned potentials made this structure. NEP89 quenched the two films, and PET-MAD relaxed them, and then, with every mass set to 25 u, melted the middle of the stack at 5000 K, held it at 3200 K for 4.5 ps, cooled it to 1400 K in 9 ps and then to 100 K, and relaxed it. r²SCAN in our DFT code at 500 eV (PAW, Γ point, dipole correction) then relaxed it for up to 12 steps, towards 0.12 eV/Å. Atoms tagged 0 stayed where the potentials put them, and those tagged 2 moved as one body. The undoped stacks' and crystalline oxides' values were calculated beforehand in our DFT code, with the same PAW files. A threshold shift is the vacuum step of a blank, which is the same stack with a layer of HfO₂, less this stack's. The learned potential is poor for open 4f shells, so it melted Lu in place of Tm, and only the DFT relaxation tells the two apart. There Tm is trivalent, with its 4f electrons held in the core, so their levels are left out of the gap. The blank's layer has as many cations as this one. What HSE06 adds to the blank is taken from a blank with eight. No cell was tested for whether bonds still join the silica to the hafnia.", "check_against_measurements": "At this dose the method failed its check. With La, Al and Y, mean shifts from the blank were 0.37 V off, where predicting no shift gives 0.29, though the three came out in the measured order. From the stack with no layer, which wasn't the check's zero, they were 0.20 V off. The measured values were interpolated or scaled from other doses, and the other elements and quantities are unchecked at this one. No measured shift was compared for Nb. No measured shift was compared for Tm.", "limits": "There is no silicon channel, gate metal or fixed charge, and the layer was put at the interface by hand. The potentials have no explicit long-range electrostatics. PET-MAD's energies favour large dipoles more than r²SCAN's do, so it probably exaggerates differences between layers. The slab's free faces can set its gap. The melt's height is fixed by an assumed volume for each oxide, which the added thickness mostly repeats.", "note": "This is one small glass. Its step scatters from glass to glass by 0.6 to 1.2 V, depending on the layer, so only the mean of many is a prediction. A state's shares are as our DFT code divides it among the atoms, and another division would give other shares.", "caution": "Some of these results are doubtful; see the notes after them.", "zero_of_the_shifts": "The blank only adds HfO₂ to HfO₂, which should shift nothing, yet its vacuum step lies 0.41 ± 0.05 V from that of the stack with no layer, for an unknown cause. So the zero of these shifts is unsure by about that much, and those from the blank were mostly more negative than the measured ones. This layer's mean shift is negative from the blank and positive from the stack with no layer, so the calculation doesn't show which way it moves a threshold.", "threshold_shift_of_all_cells_V": {"mean": -0.107, "standard_error": 0.078, "cells": 128, "mean_from_the_stack_with_no_layer": 0.303}, "r2SCAN": {"vacuum_step_hafnia_less_silica_eV": -1.488, "slab_gap_eV": 3.488, "highest_filled_state_shares": {"O": 0.95, "Si": 0.04, "Hf": 0.0, "Nb": 0.0, "Tm": 0.01}, "lowest_empty_state_shares": {"O": 0.32, "Si": 0.0, "Hf": 0.01, "Nb": 0.65, "Tm": 0.02}, "threshold_shift_V": 0.079, "largest_force_left_eV_per_angstrom": 0.109, "dopants": {"Nb": {"effective_coordination_number": 4.25, "oxygen_bond_angstrom": 1.896, "share_of_its_oxygens_on_Si": 0.17, "share_of_its_oxygens_on_Hf": 0.3}, "Tm": {"effective_coordination_number": 5.64, "oxygen_bond_angstrom": 2.238, "share_of_its_oxygens_on_Si": 0.48, "share_of_its_oxygens_on_Hf": 0.12}}, "Si_O_Si_bridges": 41, "oxygens_on_one_Si": 14, "O_O_bonds": 0}, "structure_from_the_learned_potentials": {"cell_angstrom": [10.5, 10.5, 31.0], "elements": "O O Si O O O O O O O Si O O O Si Si O O Si Si O O Si Si O O Si O Si Si O Si Si Si Si Si O Si Si O Si O Si O O O O O Si O O O O O O Si O O O O O O O Si O O Si O O O O O Hf O O Hf O O O O O Hf Hf Hf O Hf O O O O Hf O O O Hf O O Hf Hf O O O O O O O Hf O O O Hf Hf Hf O O O O O O O O Hf O O O Hf Hf Hf O Hf O Hf O O Hf O O O O Hf Hf Hf O O Nb O Nb O Tm Nb O O O O Nb O O O O O O Tm Tm O O Tm O O O Nb O O O O Tm O O Tm O Nb", "tags": "010111010010110100001001011111000111000000000101000011110111110111111000211212212211112222212211112211211212211121122121221121121222211211221221111111111111111111111111111111111111", "positions_angstrom": [[8.918, 8.432, 8.403], [5.43, 8.866, 15.77], [9.775, 1.052, 7.169], [6.715, 9.179, 9.72], [8.622, 8.974, 11.284], [5.705, 0.867, 11.131], [4.837, 8.443, 8.001], [10.401, 8.904, 16.89], [6.283, 1.078, 8.617], [0.777, 1.049, 6.582], [6.607, 5.28, 12.671], [5.702, 6.305, 5.572], [1.052, 10.32, 10.755], [4.982, 6.584, 9.964], [7.134, 6.383, 6.445], [2.18, 6.978, 14.408], [3.78, 4.45, 5.318], [2.109, 9.531, 5.457], [1.842, 8.138, 6.298], [5.511, 2.351, 7.971], [5.565, 4.407, 13.583], [2.535, 3.349, 7.271], [4.111, 5.93, 5.968], [8.392, 5.056, 10.326], [6.579, 3.515, 7.748], [3.278, 5.707, 14.489], [0.601, 1.119, 9.949], [3.774, 2.687, 11.814], [4.766, 4.938, 14.926], [8.128, 8.318, 9.853], [4.159, 5.885, 7.592], [8.142, 3.76, 7.47], [2.794, 3.078, 8.84], [8.315, 9.459, 12.84], [2.936, 4.041, 11.488], [0.031, 3.54, 11.932], [8.94, 2.442, 6.87], [2.239, 0.499, 6.155], [9.228, 8.556, 6.812], [8.087, 7.658, 6.043], [5.133, 6.892, 8.435], [8.111, 5.044, 6.445], [3.501, 2.99, 6.007], [4.367, 2.756, 9.04], [4.866, 2.257, 6.497], [1.545, 4.03, 12.358], [2.849, 6.98, 5.649], [8.241, 6.68, 10.147], [3.508, 9.333, 8.33], [3.264, 0.193, 7.436], [6.653, 6.576, 7.987], [2.259, 8.384, 7.867], [7.11, 4.59, 11.253], [9.943, 3.102, 13.372], [5.625, 1.642, 13.565], [4.635, 1.368, 12.264], [0.204, 7.961, 6.355], [2.459, 4.208, 9.934], [5.113, 0.438, 18.298], [5.821, 6.707, 12.396], [7.858, 5.774, 13.53], [8.972, 0.41, 13.129], [8.663, 4.085, 8.981], [5.732, 10.498, 9.768], [4.133, 10.035, 9.672], [9.719, 4.84, 11.331], [4.463, 6.754, 11.483], [1.892, 1.806, 9.243], [8.972, 8.319, 13.799], [9.102, 10.183, 6.56], [2.8, 1.732, 5.224], [9.939, 0.973, 8.789], [10.358, 7.98, 25.349], [5.088, 10.388, 22.129], [3.326, 5.116, 20.092], [6.858, 2.732, 25.351], [6.83, 5.412, 20.17], [1.611, 4.025, 25.723], [3.358, 1.256, 23.962], [5.204, 7.842, 21.666], [10.356, 9.231, 23.765], [3.358, 2.73, 25.349], [6.844, 3.814, 21.574], [10.418, 9.093, 21.649], [10.422, 7.623, 20.218], [4.929, 6.426, 20.266], [8.608, 1.586, 25.776], [3.358, 6.507, 23.964], [6.859, 6.506, 23.963], [8.606, 9.275, 25.723], [8.608, 5.394, 24.251], [8.845, 6.587, 18.342], [10.359, 6.509, 23.96], [1.607, 1.584, 25.774], [1.711, 1.061, 19.973], [0.094, 2.606, 19.527], [1.605, 10.34, 22.076], [10.458, 3.644, 21.669], [3.358, 7.98, 25.351], [5.107, 1.584, 25.775], [10.402, 0.04, 20.2], [5.69, 5.986, 15.668], [10.357, 1.258, 23.963], [10.264, 4.103, 16.757], [3.148, 8.892, 17.493], [5.108, 6.834, 25.775], [5.154, 1.096, 20.377], [6.857, 9.23, 23.767], [10.357, 3.981, 23.769], [8.626, 10.364, 22.104], [6.8, 9.079, 21.763], [8.518, 1.057, 20.332], [6.859, 7.979, 25.35], [1.592, 7.835, 22.03], [2.653, 8.419, 14.86], [5.104, 4.025, 25.724], [8.604, 4.026, 25.725], [5.502, 7.742, 18.762], [6.858, 1.257, 23.964], [1.681, 2.539, 21.555], [8.61, 6.834, 25.776], [5.108, 0.144, 24.25], [8.336, 7.85, 21.533], [1.607, 5.097, 22.085], [3.358, 3.98, 23.766], [3.416, 3.709, 21.561], [8.721, 6.314, 20.351], [1.606, 0.145, 24.248], [5.087, 5.12, 22.04], [5.108, 5.395, 24.251], [5.107, 9.274, 25.724], [8.606, 0.146, 24.25], [6.857, 3.979, 23.768], [1.322, 7.173, 13.033], [3.293, 9.006, 21.679], [1.606, 9.275, 25.722], [3.204, 7.618, 20.139], [2.01, 0.915, 17.953], [3.358, 9.229, 23.766], [10.358, 2.73, 25.351], [1.599, 6.473, 20.491], [1.607, 5.395, 24.251], [1.606, 6.834, 25.776], [8.744, 2.591, 21.679], [0.583, 4.093, 18.324], [1.04, 6.085, 18.22], [5.636, 0.16, 14.736], [3.606, 2.381, 19.741], [3.754, 2.05, 17.448], [4.899, 9.112, 17.611], [1.02, 10.332, 13.909], [9.861, 0.866, 15.835], [4.056, 0.572, 15.797], [8.644, 5.092, 22.068], [8.632, 10.207, 16.792], [9.031, 6.536, 15.7], [6.854, 2.377, 20.057], [7.08, 0.582, 15.818], [5.111, 2.604, 21.842], [1.478, 2.152, 14.963], [10.382, 5.012, 20.145], [9.864, 6.44, 13.679], [1.967, 10.095, 16.045], [6.869, 10.312, 20.231], [4.093, 3.701, 15.77], [7.057, 7.44, 15.032], [3.728, 5.359, 11.84], [8.555, 0.593, 18.338], [7.719, 8.637, 16.807], [10.125, 7.014, 17.095], [1.003, 6.23, 15.362], [3.742, 0.173, 12.85], [0.014, 2.274, 10.966], [6.762, 9.443, 13.502], [2.152, 9.35, 12.305], [3.371, 10.374, 20.233], [2.229, 3.668, 17.622], [1.905, 4.099, 15.499], [3.587, 8.023, 11.666], [10.44, 1.31, 14.135]]}, "structure_after_r2SCAN": {"cell_angstrom": [10.5, 10.5, 31.0], "elements": "O O Si O O O O O O O Si O O O Si Si O O Si Si O O Si Si O O Si O Si Si O Si Si Si Si Si O Si Si O Si O Si O O O O O Si O O O O O O Si O O O O O O O Si O O Si O O O O O Hf O O Hf O O O O O Hf Hf Hf O Hf O O O O Hf O O O Hf O O Hf Hf O O O O O O O Hf O O O Hf Hf Hf O O O O O O O O Hf O O O Hf Hf Hf O Hf O Hf O O Hf O O O O Hf Hf Hf O O Nb O Nb O Tm Nb O O O O Nb O O O O O O Tm Tm O O Tm O O O Nb O O O O Tm O O Tm O Nb", "tags": "010111010010110100001001011111000111000000000101000011110111110111111000211212212211112222212211112211211212211121122121221121121222211211221221111111111111111111111111111111111111", "positions_angstrom": [[8.918, 8.432, 8.403], [5.48, 8.852, 15.561], [9.775, 1.052, 7.169], [6.701, 9.166, 9.72], [8.682, 9.022, 11.194], [5.717, 0.901, 11.088], [4.837, 8.443, 8.001], [10.484, 8.917, 16.697], [6.283, 1.078, 8.617], [0.777, 1.049, 6.582], [6.66, 5.249, 12.621], [5.702, 6.305, 5.572], [1.078, 10.298, 10.694], [5.034, 6.556, 9.956], [7.134, 6.383, 6.445], [2.249, 6.998, 14.274], [3.78, 4.45, 5.318], [2.109, 9.531, 5.457], [1.842, 8.138, 6.298], [5.511, 2.351, 7.971], [5.604, 4.388, 13.504], [2.535, 3.349, 7.271], [4.111, 5.93, 5.968], [8.408, 5.063, 10.3], [6.579, 3.515, 7.748], [3.35, 5.743, 14.397], [0.612, 1.112, 9.935], [3.766, 2.716, 11.779], [4.813, 4.947, 14.836], [8.123, 8.32, 9.829], [4.159, 5.885, 7.592], [8.142, 3.76, 7.47], [2.794, 3.078, 8.84], [8.348, 9.498, 12.735], [2.953, 4.083, 11.455], [0.063, 3.563, 11.915], [8.94, 2.442, 6.87], [2.239, 0.499, 6.155], [9.228, 8.556, 6.812], [8.087, 7.658, 6.043], [5.133, 6.892, 8.435], [8.111, 5.044, 6.445], [3.501, 2.99, 6.007], [4.367, 2.756, 9.04], [4.866, 2.257, 6.497], [1.571, 4.084, 12.351], [2.849, 6.98, 5.649], [8.251, 6.686, 10.148], [3.508, 9.333, 8.33], [3.264, 0.193, 7.436], [6.653, 6.576, 7.987], [2.259, 8.384, 7.867], [7.132, 4.562, 11.202], [9.982, 3.185, 13.371], [5.672, 1.705, 13.485], [4.66, 1.417, 12.217], [0.204, 7.961, 6.355], [2.449, 4.23, 9.912], [5.236, 0.463, 18.116], [5.893, 6.694, 12.386], [7.925, 5.733, 13.453], [8.983, 0.459, 13.025], [8.663, 4.085, 8.981], [5.729, 10.494, 9.756], [4.124, 10.04, 9.671], [9.758, 4.848, 11.279], [4.54, 6.764, 11.47], [1.888, 1.816, 9.234], [8.989, 8.342, 13.681], [9.102, 10.183, 6.56], [2.8, 1.732, 5.224], [9.939, 0.973, 8.789], [10.518, 7.963, 25.115], [5.244, 10.378, 21.905], [3.482, 5.117, 19.843], [7.017, 2.716, 25.118], [6.98, 5.417, 19.952], [1.77, 4.009, 25.49], [3.517, 1.24, 23.728], [5.375, 7.839, 21.401], [10.516, 9.215, 23.532], [3.517, 2.714, 25.116], [6.991, 3.819, 21.343], [10.561, 9.083, 21.413], [10.574, 7.62, 19.989], [5.083, 6.426, 20.001], [8.768, 1.57, 25.542], [3.517, 6.491, 23.73], [7.018, 6.49, 23.73], [8.766, 9.259, 25.49], [8.768, 5.378, 24.017], [8.97, 6.541, 18.144], [10.518, 6.493, 23.726], [1.766, 1.568, 25.54], [1.846, 1.065, 19.782], [0.183, 2.606, 19.347], [1.752, 10.336, 21.849], [10.6, 3.643, 21.445], [3.518, 7.964, 25.117], [5.267, 1.568, 25.541], [10.548, 0.027, 19.974], [5.755, 5.965, 15.593], [10.517, 1.242, 23.729], [10.342, 4.113, 16.534], [3.227, 8.912, 17.325], [5.268, 6.818, 25.542], [5.309, 1.098, 20.163], [7.016, 9.214, 23.533], [10.516, 3.965, 23.535], [8.782, 10.369, 21.883], [6.956, 9.082, 21.533], [8.677, 1.077, 20.128], [7.019, 7.963, 25.117], [1.742, 7.836, 21.793], [2.702, 8.457, 14.688], [5.263, 4.009, 25.49], [8.764, 4.01, 25.492], [5.606, 7.764, 18.514], [7.018, 1.241, 23.73], [1.829, 2.546, 21.339], [8.77, 6.818, 25.542], [5.267, 0.128, 24.017], [8.496, 7.868, 21.295], [1.761, 5.096, 21.852], [3.517, 3.964, 23.532], [3.571, 3.714, 21.318], [8.871, 6.313, 20.137], [1.766, 0.128, 24.014], [5.225, 5.124, 21.808], [5.267, 5.378, 24.017], [5.267, 9.258, 25.49], [8.766, 0.129, 24.017], [7.017, 3.963, 23.534], [1.404, 7.179, 12.884], [3.452, 8.994, 21.445], [1.765, 9.259, 25.488], [3.353, 7.617, 19.917], [2.126, 0.94, 17.781], [3.518, 9.213, 23.532], [10.518, 2.714, 25.118], [1.752, 6.474, 20.251], [1.766, 5.379, 24.017], [1.766, 6.818, 25.542], [8.885, 2.601, 21.489], [0.645, 4.095, 18.111], [1.151, 6.074, 18.0], [5.688, 0.164, 14.576], [3.749, 2.398, 19.543], [3.87, 2.09, 17.271], [4.974, 9.15, 17.402], [1.012, 10.309, 13.788], [9.934, 0.884, 15.707], [4.14, 0.548, 15.686], [8.802, 5.099, 21.851], [8.687, 10.207, 16.62], [9.102, 6.562, 15.535], [7.007, 2.395, 19.846], [7.147, 0.561, 15.649], [5.263, 2.608, 21.626], [1.575, 2.084, 14.817], [10.522, 5.014, 19.933], [9.921, 6.46, 13.524], [2.007, 10.15, 15.896], [7.021, 10.329, 20.018], [4.121, 3.697, 15.626], [7.101, 7.435, 14.882], [3.754, 5.392, 11.807], [8.648, 0.616, 18.146], [7.772, 8.642, 16.66], [10.233, 7.025, 16.896], [1.059, 6.259, 15.204], [3.8, 0.204, 12.818], [0.068, 2.248, 11.015], [6.786, 9.47, 13.321], [2.214, 9.339, 12.252], [3.514, 10.383, 20.03], [2.275, 3.647, 17.42], [1.927, 4.076, 15.28], [3.73, 8.069, 11.65], [10.475, 1.322, 14.007]]}, "notes_on_the_results": {"known_limit": "Where our DFT code holds a lanthanide's 4f shell in the core, it uses pslibrary's PAW files with an added f projector. That projector was set by agreement with VASP, so a repeat in VASP isn't wholly independent. "}, "run_times": ["melt and quench of 2 cells with the learned potential PET-MAD, 64 runs (180 atoms): 2,581 to 5,042 s each on 4 vCPUs (AMD EPYC, Intel Xeon).", "r²SCAN relaxation in our DFT code, 128 runs (180 atoms): 157 to 736 s each on 16 vCPUs (AMD EPYC, Intel Xeon).", "HSE06 single point in our DFT code, 4 runs (180 atoms): 952 to 1,019 s each on 16 vCPUs (AMD EPYC)."]}